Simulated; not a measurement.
{"formula": "CdZnTe2", "space_group": "I-42d", "property": "point defect", "of": {"defect": "interstitial Cd"}, "method": {"name": "r²SCAN+rVV10 supercell at one k-point, searched from several starting structures in PBEsol, corrected for its size, and set against HSE06's band edges", "program": "VASP 6.6.1, with our DFT code for the band edges and the permittivity, and pydefect 0.10.1 for the correction", "known_error": "This sort of defect wasn't checked systematically, but donors' levels deeper than 0.1 eV were 0.4 eV from measured ones on average, and anion vacancies' 0.6 eV; formation energies were 0.5 eV off for Schottky and Frenkel pairs, nearly all in halides, and a like calculation of neutral oxygen vacancies was 0.8 eV off."}, "notes": ["Charges from +2 to 0 were calculated, in a supercell of 48 atoms whose images lie 11.8 Å apart. There, at one mean-value k-point, away from Γ, VASP relaxed seven defect structures with PBEsol, and then, with r²SCAN+rVV10, the best at each charge that the defect held. A relaxation stops, often at its first step in the second functional, once it is predicted to gain under 4 meV more in the first or 8 meV in the second, and that gain is counted. One that runs out of steps may have up to 50 meV left. The size correction (after Kumagai and Oba) uses a static permittivity of 10.4 to 10.6 by axis.", "Each charge's spin was chosen in PBEsol, at a k-point that splits degenerate levels, so a higher one may be the true one. Only its likeliest places were calculated, so a lower one may have been missed. Only the nearest neighbours are listed, so longer bonds may be left out.", "The remaining notes are on the crystal's structure and ground state.", "Only estimates put some other structures of this formula higher, so one may still be lower. They rest partly on a stored DFT result in VASP's r²SCAN+rVV10, shifted by a fit to the scale of our DFT code's r²SCAN+rVV10, and partly on a structure that a learned potential relaxed, and DFT didn't.", "The gap in r²SCAN+rVV10 is typically 20 to 30% too narrow, by our tests.", "With spin–orbit coupling a gap in r²SCAN+rVV10 is usually too narrow, so it needn't be nearer the real one than the gap without."], "caution": "Some of these results are doubtful; see the notes after them.", "values": {"host_band_gap_eV": 1.88, "stable_charges": [2, 1, 0], "further_charges_may_be_stable": true, "transition_levels": [{"charges": "+2/+1", "above_valence_band_eV": 1.08, "below_conduction_band_eV": 0.79}, {"charges": "+1/0", "above_valence_band_eV": 1.43, "below_conduction_band_eV": 0.45}], "formation_energy_with_fermi_level_at_valence_band_top_eV": {"+2": -0.1, "+1": 0.99, "0": 2.42}, "formation_energy_with_fermi_level_in_mid_gap_eV": 1.78, "growth_for_these_energies": {"favours_the_defect": "most", "chemical_potentials_from_elements_at_0_K_eV": {"Cd": 0.0}, "in_equilibrium_with": ["elemental Cd"]}, "opposite_growth": {"chemical_potentials_from_elements_at_0_K_eV": {"Cd": -1.03}, "in_equilibrium_with": ["elemental Te", "solid ZnTe from the Materials Project"], "adds_to_formation_energy_eV": 1.03}, "unpaired_electrons": {"+2": 0, "+1": 1, "0": 0}, "capture_of_a_carrier": {"charge_before": 1, "captures": "hole", "zero_phonon_line_eV": 1.09, "relaxation_energy_eV": 0.33, "mean_phonon_energy_meV": null, "huang_rhys_factor": null, "classical_barrier_to_nonradiative_capture_eV": null, "emission_peak_if_radiative_eV": 0.76, "emission_width_at_300_K_eV": 0.31}}, "structure": {"cell": {"a": 6.321, "c": 12.476}, "sites": [["Cd", "4a", 0, 0, 0], ["Zn", "4b", 0, 0, 0.5], ["Te", "8d", 0.2745, 0.25, 0.125]], "relaxed_in": "r²SCAN+rVV10", "starting_structure": "a calculated one from the Materials Project"}, "ground_state": {"method": "r²SCAN+rVV10", "program": "our DFT code", "energy_above_hull_meV_per_atom": 4, "magnetic_order": "none"}, "notes_on_the_results": {"notes": ["Aligned by the mean electrostatic potential, HSE06's valence-band top lies 0.24 eV below r²SCAN+rVV10's, and its conduction-band bottom 0.20 eV above r²SCAN+rVV10's, whose gap is 1.44 eV with the supercell's settings. These values leave out spin–orbit coupling, which narrows the ground state's gap by 0.26 eV. Unless it is said below, a deep level stays put while those edges move, so its depth changes by that edge's shift.", "At a charge of +2, it has 4 Te at 2.83 Å, 3 Cd at 3.16 to 3.28 Å and 3 Zn at 3.24 to 3.35 Å. At a charge of +1, with one unpaired electron and 42% of the atoms' spin on one Cd, it has 2 Zn at 2.84 Å, 2 Cd at 2.90 Å and 6 Te at 3.11 to 3.33 Å. At a charge of 0, it has 2 Zn at 2.76 Å, 2 Cd at 2.82 Å and 5 Te at 3.18 to 3.26 Å.", "These energies put the crystal 4 meV per atom above its competing phases of other formulas, which is within the functional's error, so it is taken as level with them, which narrows the chemical potentials' range or fixes them.", "At a charge of +1 the defect can capture a hole from the valence-band top, which frees 1.09 eV. The atoms then rearrange, by 55.1 amu^½ Å in mass-weighted distance, and give 0.33 eV to phonons, so the emission peaks at 0.76 eV. Of that relaxation, 0.12 eV is the correction for the cell's size, mostly for the ions' polarisation beyond it. The motion and its forces are only those within the cell. An atom moves by 1.5 Å or more, so that distance is too long if a like site lies nearer. By the forces that set off that motion, the phonons' mean energy is 13 meV, and so the Huang–Rhys factor is 26. That makes the band 0.15 eV wide at half its height in the cold, and 0.31 eV at 300 K. The two states' parabolas cross 0.44 eV up, which is the classical barrier to capture without light. Any error in HSE06's gap passes into these energies. One pair of parabolas doesn't describe so long a move, so the phonons' energy, the Huang–Rhys factor and the barrier can't be trusted. In our tests in GaN, this method's emission peaks were 0.15 to 0.9 eV too low.", "No run was made at a negative charge, since the search stops where PBEsol shows no level of the defect's own for more electrons, so such a state isn't ruled out.", "With the Fermi level less than 0.05 eV above the valence-band top its energy is below zero, so it would form until it had pushed the Fermi level back."]}, "run_times": {"this_property": ["Our DFT code, r²SCAN single point, 2 runs (8 atoms): 7 s (36 k-points) and 10 s (147 k-points) on 4 vCPUs (AMD EPYC).", "Our DFT code, r²SCAN single point with band energies, 3 runs (8 atoms): from 8 s (36 k-points, bands at 3 k-points) to 14 s (36 k-points, bands at 39 k-points) on 4 vCPUs, summing to 34 s.", "Our DFT code, HSE06 single point (8 atoms, 75 k-points): 38 s on 16 vCPUs (AMD EPYC).", "Our DFT code, r²SCAN DFPT Γ-point phonons, permittivity and Born charges with their ground state (8 atoms, 5×5×5 k-mesh, 7×7×7 k-mesh for the density and further k-points of its own for the field's response): 1.8 min on 16 vCPUs (AMD EPYC).", "pydefect, finite-size charge corrections, 9 runs: 2 s each on 4 vCPUs, summing to 18 s.", "Its runs, timed or not, include those on the perfect crystal, and any on an element, but not those behind its hull of competing phases."]}}